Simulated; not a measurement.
{"series": "Ti(N(CH3)2)2Cl2* → Ti(N(CH3)2)Cl2* + N(CH3)2* on C54-TiSi₂(111)", "what_changes": "the layer that covers the face", "about": "These values are gathered from the members' own records, and the series may have further members that aren't given here. A pair of members is compared in the methods that have both. The methods disagree on it if two put it in opposite orders, each by more than any stated margin, and it's otherwise too close to tell if one is within that margin. Signs are counted likewise. A percentage is null where the mean size is within the margin. Agreement between methods doesn't show that they're right.", "quantities": [{"quantity": "the top above the free molecule, in eV", "methods_and_checks": ["Plane-wave PAW DFT. rev-vdW-DF2 made the structures and vibrations, from starts that learned potentials proposed, and r²SCAN+rVV10, optB88-vdW and RPBE are single points on those structures. optB88-vdW is close kin to rev-vdW-DF2, so their agreement shows little. RPBE has no dispersion, so it binds large fragments too weakly, to the slab and to each other. A star marks what is adsorbed. Energies are electronic, with no zero-point energy unless they say so. PET-MAD ran with D3 dispersion. A covered cell keeps its whole layer, and no barrier to getting through that is counted. Against 15 barriers of small molecules on Ru, Rh, Ir and NiAl, derived from measurements (three are those of functionals that match molecular beams, one of them RPBE), the mean absolute error was 0.41 eV (46% of the mean size) in rev-vdW-DF2, 0.50 (55%) in r²SCAN+rVV10, 0.35 (39%) in optB88-vdW and 0.16 (18%) in RPBE. On average rev-vdW-DF2 put the 7 from the gas 0.56 eV (77%) too low, the 5 splittings on the surface 0.29 eV (31%) too low and the 3 recombinations 0.28 eV (22%) too high. In rev-vdW-DF2, 29 differences between them of over 0.2 eV (0.87 on average) were 58% off, and 86% had the right sign. So rev-vdW-DF2 missed our pass mark (0.2 eV and 25%, with differences under 50% off and 85% right in sign). RPBE met it. Trends between faces are barely tested. No measured case had a halogen, a precursor or a large ligand, or was on Mo or a silicide. That check is of clean faces. Among spectators only two values were checked, water's binding among O on Ru and CO's barrier to burning among O on Rh (with 0.44 of a layer, against the measured 0.5), and the mean absolute error was 0.18 eV (20% of the mean size) in rev-vdW-DF2, 0.33 (37%) in r²SCAN+rVV10, 0.18 (21%) in optB88-vdW and 0.27 (30%) in RPBE. These are too few for a pass."], "members": [{"member": "none", "rev-vdW-DF2": -1.42, "r²SCAN+rVV10": -1.52, "optB88-vdW": -1.49, "RPBE": 0.39}, {"member": "N(CH3)2*, 5 in the cell, or 3.7 a nm²", "note": "Its own record lists doubts. ", "rev-vdW-DF2": 2.0, "r²SCAN+rVV10": 1.86, "optB88-vdW": 1.73, "RPBE": 5.03}, {"member": "I*, 7 in the cell, or 5.1 a nm²", "note": "On the lowest proposed path DFT couldn't converge this step's saddle, so the barrier is only an estimate, which may be too high or too low. Its own record lists doubts.", "rev-vdW-DF2": 0.24, "r²SCAN+rVV10": 0.19, "optB88-vdW": 0.06, "RPBE": 2.37}, {"member": "CH3*, 10 in the cell, or 7.3 a nm²", "note": "Its own record lists doubts. ", "r²SCAN+rVV10": 2.88, "optB88-vdW": 2.66, "RPBE": 6.13}, {"member": "Cl*, 12 in the cell, or 8.8 a nm²", "note": "Its own record lists doubts. ", "r²SCAN+rVV10": 3.5, "optB88-vdW": 3.11, "RPBE": 6.87}, {"member": "Si*, 12 in the cell, or 8.8 a nm²", "note": "The reactants are still whole on both sides of this saddle, so it only changes how they're bound.", "rev-vdW-DF2": -0.59, "r²SCAN+rVV10": -0.77, "optB88-vdW": -0.66, "RPBE": 1.18}, {"member": "H*, 19 in the cell, or 13.9 a nm²", "note": "Its own record lists doubts. ", "rev-vdW-DF2": -0.36, "r²SCAN+rVV10": -0.51, "optB88-vdW": -0.34, "RPBE": 1.95}, {"member": "Si*, 24 in the cell, or 17.6 a nm²", "note": "The reactants are still whole on both sides of this saddle, so it only changes how they're bound. Its own record lists doubts. ", "rev-vdW-DF2": -0.74, "r²SCAN+rVV10": -0.62, "optB88-vdW": -0.9, "RPBE": 0.81}, {"member": "Ti*, 24 in the cell, or 17.6 a nm²", "note": "Its own record lists doubts.", "rev-vdW-DF2": -4.39, "r²SCAN+rVV10": -4.54, "optB88-vdW": -4.43, "RPBE": -2.18}]}]}